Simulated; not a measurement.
{"formula": "ZnGa2S4", "space_group": "I-4", "property": "point defect", "of": {"defect": "Si on Ga's site", "site": ["Ga", "2c", 0, 0.5, 0.25]}, "method": {"name": "r²SCAN supercell at one k-point, searched from several starting structures in PBEsol, corrected for its size, and set against HSE06's band edges", "program": "VASP 6.6.1, with our DFT code for the band edges and the permittivity, and pydefect 0.10.1 for the correction", "known_error": "Twenty donors' levels were 0.15 eV from measured ones on average, but the seven deeper than 0.1 eV were 0.4 off and the worst 1.4; formation energies were 0.5 eV off for Schottky and Frenkel pairs, nearly all in halides, and a like calculation of neutral oxygen vacancies was 0.8 eV off."}, "notes": ["Charges from +1 to −1 were calculated, in a supercell of 56 atoms whose images lie 10.6 Å apart. There, at one mean-value k-point, away from Γ, VASP relaxed nine defect structures with PBEsol, and then, with r²SCAN, the best at each charge that the defect held. A relaxation stops, often at its first step in the second functional, once it is predicted to gain under 4 meV more in the first or 8 meV in the second, and that gain is counted. One that runs out of steps may have up to 50 meV left. The size correction (after Kumagai and Oba) uses a static permittivity of 8.4 to 8.9 by axis. Of two sites it is on the one that is lowest at a charge of +1, by 0.05 eV in PBEsol. Its other charges were started only there, and on another site its levels may differ.", "The remaining notes are on the crystal's structure and ground state.", "The gap in r²SCAN is typically 20 to 30% too narrow, by our tests."], "caution": "Some of these results are doubtful; see the notes after them.", "values": {"host_band_gap_eV": 3.54, "stable_charges": [1, 0], "further_charges_may_be_stable": true, "transition_levels": [{"charges": "+1/0", "above_valence_band_eV": null, "below_conduction_band_eV": null}], "formation_energy_with_fermi_level_at_valence_band_top_eV": {"+1": -1.55, "0": null, "-1": 5.22}, "formation_energy_with_fermi_level_in_mid_gap_eV": 0.22, "growth_for_these_energies": {"favours_the_defect": "most", "chemical_potentials_from_elements_at_0_K_eV": {"Si": 0.0, "Ga": -0.43}, "in_equilibrium_with": ["elemental Si", "solid ZnS from the Materials Project", "solid SiS₂ from the Materials Project"]}, "unpaired_electrons": {"+1": 0, "0": 1}}, "structure": {"cell": {"a": 5.311, "c": 10.399}, "sites": [["Zn", "2a", 0, 0, 0], ["Ga", "2b", 0, 0, 0.5], ["Ga", "2c", 0, 0.5, 0.25], ["S", "8g", 0.241, 0.2503, 0.6301]], "relaxed_in": "r²SCAN", "starting_structure": "a calculated one from the Materials Project"}, "ground_state": {"method": "r²SCAN", "program": "our DFT code", "energy_above_hull_meV_per_atom": 0, "magnetic_order": "none"}, "notes_on_the_results": {"notes": ["Aligned by the mean electrostatic potential, HSE06's valence-band top lies 0.41 eV below r²SCAN's, and its conduction-band bottom 0.20 eV above r²SCAN's, whose gap is 2.93 eV with the supercell's settings. Unless it is said below, a deep level stays put while those edges move, so its depth changes by that edge's shift.", "It isn't known whether the defect can turn negative.", "At a charge of +1, it has 4 S at 2.15 Å, where Ga had 4 S at 2.28 Å. At a charge of 0 the defect has the localised electron. 41% of its orbital is on one Ga, with 35% in all on three S nearby. The Ga's 4 bonds to S, of 2.27 to 2.37 Å, lengthen by between 0.10 and 0.18 Å.", "At a charge of −1 it or the atoms near it can rearrange, but the best such structure that was found misses being stable by 0.06 eV where it comes nearest: it has 4 S at 2.38 to 2.51 Å, where Ga had 4 S at 2.28 Å, and lies 0.5 Å off the site.", "The following capture's numbers are only for information, and aren't settled, since the energy of one of its two charges isn't. At a charge of 0 the defect can capture a hole from the valence-band top, which frees 3.16 eV. The atoms then move, by 3.7 amu^½ Å in mass-weighted distance, and give 0.77 eV to phonons, so the emission peaks at 2.39 eV. Of that relaxation, 0.11 eV is the correction for the cell's size, mostly for the ions' polarisation beyond it. The motion and its forces are only those within the cell. By the forces that set off that motion, the phonons' mean energy is 34 meV, and so the Huang–Rhys factor is 23. That makes the band 0.38 eV wide at half its height in the cold, and 0.50 eV at 300 K. The two states' parabolas cross 1.9 eV up, which is the classical barrier to capture without light. Any error in HSE06's gap passes into these energies.", "At a charge of 0 the electron is loosely trapped. In our tests such ones came out up to 1.1 eV deeper than in HSE06, so that charge's energy and levels aren't settled.", "These numbers aren't settled, and are only for information. With the Fermi level at the valence-band top, the formation energy came out at 1.61 eV at a charge of 0. A localised carrier's energy is from an orbital of the distorted cell without it, and moves with its band edge from r²SCAN to HSE06. Counted from the valence-band top, the runs put the level (+1/0) at 3.16 eV.", "With the Fermi level less than 1.55 eV above the valence-band top its energy is below zero, so it would form until it had pushed the Fermi level back.", "Only the nearest neighbours are listed, so longer bonds may be left out. HSE06 often makes so wide a gap too narrow, by a few tenths of an eV or, in the widest, by over 2 eV, so levels may lie further from one edge or both than is given, and one just inside the true gap may be missed. The edges' error also passes into the formation energies of charged states, and of those with a shallow or localised carrier."]}, "run_times": {"this_property": ["Our DFT code, r²SCAN single point (7 atoms, 75 k-points): 6 s on 4 vCPUs (AMD EPYC).", "Our DFT code, HSE06 single point with band energies (7 atoms, 75 k-points, bands at 3 k-points): 35 s on 16 vCPUs (AMD EPYC).", "Our DFT code, r²SCAN single point with band energies (7 atoms, 128 k-points, bands at 4 k-points): 7 s on 4 vCPUs (AMD EPYC).", "Our DFT code, r²SCAN DFPT Γ-point phonons, permittivity and Born charges with their ground state (7 atoms, 5×5×5 k-mesh, further k-points of its own for the field's response): 15 s on 16 vCPUs (AMD EPYC).", "pydefect, finite-size charge corrections, 14 runs: 2 to 5 s each on 4 vCPUs, summing to 43 s.", "Its runs, timed or not, include those on the perfect crystal, and any on an element, but not those behind its hull of competing phases."]}}